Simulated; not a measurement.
{"formula": "Sr2MnRh4Sn3", "space_group": "P-4m2", "property": "Bader charges", "method": {"name": "r²SCAN, with Bader's analysis of the density", "program": "our DFT code", "known_error": "In our tests on over 100 crystals, our DFT code's and VASP's mean charges of an element differed by 0.01 e in the median, and by about 0.3 e at most, in perchlorates, where our DFT code's match a calculation with all the electrons."}, "notes": ["Sites are numbered by element in the order of the structure's list, and are given only where an element's atoms differ by 0.05 e or more.", "A Bader charge is not an oxidation state: in a salt it's usually smaller, and in an alloy it also counts how the atoms share the space.", "Our own script averages the atoms' charges, and gives any maximum of the density on a bond between two like atoms of a non-metal or metalloid to those atoms.", "Electrons between the atoms, as in an electride, count as an atom's unless the density has a maximum there.", "The values leave out spin–orbit coupling.", "The remaining notes are on the crystal's structure and ground state.", "r²SCAN can give a metal moments that are too large, or that the real one lacks, and can choose the wrong order."], "structure": {"cell": {"a": 4.455, "c": 10.842}, "sites": [["Sr", "2g", 0, 0.5, 0.2512], ["Mn", "1a", 0, 0, 0], ["Rh", "1c", 0.5, 0.5, 0.5], ["Rh", "1d", 0, 0, 0.5], ["Rh", "2g", 0, 0.5, 0.8725], ["Sn", "1b", 0.5, 0.5, 0], ["Sn", "2g", 0, 0.5, 0.6274]], "relaxed_in": "r²SCAN", "starting_structure": "a calculated one from the Alexandria database"}, "values": {"mean_charges_e": {"Sr": 1.41, "Mn": 0.64, "Rh": -1.01, "Sn": 0.19}, "charges_of_unlike_sites_e": {"Rh1": -0.78, "Rh2": -0.77, "Rh3": -1.24}, "mean_basin_volumes_Å3": {"Sr": 18.6, "Mn": 15.1, "Rh": 24.0, "Sn": 22.3}}, "ground_state": {"method": "r²SCAN", "program": "our DFT code", "energy_above_hull_meV_per_atom": 28, "magnetic_order": "antiferromagnetic"}, "run_times": {"this_property": ["Our DFT code, r²SCAN single point with Bader charges (20 atoms, 192 k-points, spin-polarised): 53 s on 16 vCPUs (AMD EPYC)."]}}